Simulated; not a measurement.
{"formula": "TaCo2Ru", "space_group": "P4/mmm", "property": "Bader charges", "method": {"name": "r²SCAN, with Bader's analysis of the density", "program": "our DFT code", "known_error": "In our tests on over 100 crystals, our DFT code's and VASP's mean charges of an element differed by 0.01 e in the median, and by about 0.3 e at most, in perchlorates, where our DFT code's match a calculation with all the electrons."}, "notes": ["A Bader charge is not an oxidation state: in a salt it's usually smaller, and in an alloy it also counts how the atoms share the space.", "Our own script averages the atoms' charges, and gives any maximum of the density on a bond between two like atoms of a non-metal or metalloid to those atoms.", "Electrons between the atoms, as in an electride, count as an atom's unless the density has a maximum there.", "The values leave out spin–orbit coupling.", "The remaining notes are on the crystal's structure and ground state.", "r²SCAN puts the magnetic metals Cr, Fe and Co too low in energy beside many of their compounds, so one that has been made can seem unstable, most of all where that element is among its competing phases.", "r²SCAN can give a metal moments that are too large, or that the real one lacks, and can choose the wrong order."], "structure": {"cell": {"a": 3.773, "c": 3.68}, "sites": [["Ta", "1a", 0, 0, 0], ["Co", "2e", 0, 0.5, 0.5], ["Ru", "1c", 0.5, 0.5, 0]], "relaxed_in": "r²SCAN", "starting_structure": "a calculated one from the Alexandria database"}, "values": {"mean_charges_e": {"Ta": 1.28, "Co": -0.27, "Ru": -0.73}, "mean_basin_volumes_Å3": {"Ta": 12.6, "Co": 11.9, "Ru": 16.0}}, "ground_state": {"method": "r²SCAN", "program": "our DFT code", "energy_above_hull_meV_per_atom": 61, "magnetic_order": "antiferromagnetic"}, "run_times": {"this_property": ["Our DFT code, r²SCAN single point with Bader charges (8 atoms, 1,944 k-points, spin-polarised): 37 s on 16 vCPUs (AMD EPYC)."]}}